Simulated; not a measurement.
{"formula": "Fr2PuI6", "space_group": "Fm-3m", "property": "magnetic ground state among collinear orders", "method": {"name": "r²SCAN+U (U = 1 eV on Pu)", "program": "dft", "known_error": "Our tests don't give its error for the magnetic order of a compound of Np or Pu, and it can choose the wrong order, or give one to a crystal that really has none."}, "notes": ["The moments are spins alone, and a site's is that within a sphere whose radius is about 0.4 of its atom's shortest bond.", "The values with spin–orbit coupling rest on a further run, with no atom moved and the spins started along c. All the others leave it out. A small change in an actinide's spin doesn't show that the coupling matters little.", "Nearly all the compounds of Fr from which the hull is built are copies of like elements' compounds, so a missing competing phase is likelier than usual.", "The moments on plutonium are the spins alone, without the orbital moment, which opposes the spin and is usually as large or larger. The real moments on plutonium, and their order, may be quite different, or they may vanish. With five 5f electrons plutonium's real moment is about 1 μB at most, and with six it is zero, so a larger spin here doesn't mean a larger real moment."], "caution": "Some of these results are doubtful; see the notes after them.", "structure": {"cell": {"a": 12.089}, "sites": [["Fr", "8c", 0.25, 0.25, 0.25], ["Pu", "4a", 0, 0, 0], ["I", "24e", 0.2484, 0, 0]], "relaxed_in": "r²SCAN+U (U = 1 eV on Pu)", "starting_structure": "a guess, made by putting other elements into another crystal's structure, with its cell estimated from like compounds, by learned potentials and a fit to DFT's volumes"}, "values": {"magnetic_order": "antiferromagnetic", "kind_of_order_is_decided_in_this_method": true, "net_moment_μB_per_formula_unit": 0.0, "site_moments_μB": {"Pu": [4.35, -4.35], "I": [0.06, -0.06]}, "with_spin_orbit": {"sizes_of_spin_moments_μB": {"Pu": 4.13}}, "without_it_on_the_same_k_points": {"sizes_of_spin_moments_μB": {"Pu": 4.35}}, "list_of_orders": [{"order": "the ground state's order (spins opposed in 2/3 of the Pu–Pu pairs at 8.49 Å and 1/3 at 8.60 Å)", "energy_meV_per_magnetic_atom": -4.5}, {"order": "spins opposed in 2/3 of the Pu–Pu pairs at 8.49 Å and 2/3 at 8.60 Å", "energy_meV_per_magnetic_atom": -4.2}, {"order": "parallel spins", "energy_meV_per_magnetic_atom": 0}, {"order": "spins opposed in none of the Pu–Pu pairs at 8.49 Å and all at 8.60 Å", "energy_meV_per_magnetic_atom": 1.1}]}, "ground_state": {"method": "r²SCAN+U", "program": "dft", "energy_above_hull_meV_per_atom": 0}, "notes_on_the_results": {"notes": ["By their coarse meshes of k-points, the list's energies can be several meV off.", "Spins are opposed in half of the Pu–Pu pairs at 8.55 Å and in all at 12.09 Å. The spins form alternating (111) layers, 7.0 Å apart. With its spins parallel, the net moment is 4.00 μB per formula unit, which counts the spin outside the spheres too.", "This is the lowest state found from four collinear starts. The list's distances and energies, per Pu, are from rougher runs with fewer k-points, on the structure relaxed from parallel spins. With the full k-points, and relaxed only where that promised a gain, this state lies 4.5 meV per Pu below parallel spins. Relaxing this order promised next to no gain, so its structure is the one to which the parallel start relaxed.", "An order of the f orbitals strains the crystal by up to 1.3% and shifts atoms by up to 0.02 Å, which is averaged out in the structure that is given.", "The electrons with a U may settle in several states, and this is the lowest that a search found in this cell. The orbitals with a U have less symmetry than the starting structure, and the atoms were free to follow. An order of f orbitals can distort a crystal far more here than it really does. A run that starts from free atoms' orbitals, with high parallel spins, ends instead in another insulating state. Before DFT's relaxation, which may have begun from a structure that a learned potential had relaxed, that lies 24 meV per atom above the lowest state that a search of the orbitals finds.", "The ground state's band edges weren't searched for again with spin–orbit coupling, so its gap with that may be too wide."]}}